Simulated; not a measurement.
{"formula": "FrRbTe2", "space_group": "Pnma", "property": "electric field gradients and quadrupole couplings", "method": {"name": "r²SCAN+rVV10", "program": "dft", "known_error": "In our tests on 74 crystals, 83 quadrupole couplings of various elements lay typically 10% from the measured ones, and within 25% four times in five, though small ones can be far off."}, "notes": ["The gradients are for atoms at rest. Vzz is the tensor's principal value of largest size. A coupling is the size of eQVzz/h, for the isotope's tabulated quadrupole moment Q (Stone, IAEA, INDC(NDS)-0833, 2021).", "Spin–orbit coupling is left out, which can move the gradients at and beside Te. In our tests it moved some heavy elements' by next to nothing, and Bi's in Bi₂Se₃ by over half.", "We haven't compared a gradient at Fr with measurement, so the known error doesn't cover it.", "The remaining notes are on the crystal's structure and ground state.", "Nearly all the compounds of Fr from which the hull is built are copies of like elements' compounds, so a missing competing phase is likelier than usual.", "Without spin–orbit coupling, a narrow gap in r²SCAN+rVV10 of a compound of Sb, Te, Hg or Tl can be too wide as well as too narrow.", "With spin–orbit coupling a gap in r²SCAN+rVV10 is usually too narrow, so it needn't be nearer the real one than the gap without."], "structure": {"cell": {"a": 10.369, "b": 6.726, "c": 11.673}, "sites": [["Fr", "4c", 0.0619, 0.25, 0.1263], ["Rb", "4c", 0.0991, 0.25, 0.6183], ["Te", "8d", 0.231, 0.5422, 0.3727]], "relaxed_in": "r²SCAN+rVV10", "starting_structure": "a guess, made by putting other elements into another crystal's structure, with its cell estimated from like compounds, by learned potentials and a fit to DFT's volumes"}, "values": {"sites": {"Fr": {"Vzz_1e21_V_per_m2": -6.17, "asymmetry": 0.05}, "Rb": {"Vzz_1e21_V_per_m2": -0.64, "asymmetry": 0.07, "Vzz_axis": "at 55° to its shortest bond (to Te)", "isotope": "87Rb", "quadrupole_coupling_size_MHz": 2.08, "highest_NQR_line_MHz": 1.04}, "Te": {"Vzz_1e21_V_per_m2": 86.1, "asymmetry": 0.0}}}, "ground_state": {"method": "r²SCAN+rVV10", "program": "dft", "energy_above_hull_meV_per_atom": 42, "magnetic_order": "none"}, "notes_on_the_results": {"notes": ["Among the atoms of Rb, Vzz lies along 2 different directions."]}, "run_times": {"this_property": ["r²SCAN+rVV10 single point with electric field gradients (16 atoms, 54 k-points): 24 s on 16 vCPUs (Intel Xeon)."]}}